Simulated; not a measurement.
{"formula": "MnSn2F6", "space_group": "C2/c", "property": "relaxed structure and formation energy", "method": {"name": "r²SCAN+U (U = 1.7 eV on Mn)", "program": "dft", "known_error": "On oxides and halides with a U in our tests, it missed measured formation enthalpies by 0.03 eV per atom and volumes by 1% on average. Its competing phases and elements may have used any of our builds. Put on one zero, their energies agreed within 0.13 meV per atom in nine of ten, but about one magnetic run in fifty ended in another state."}, "notes": ["The values with spin–orbit coupling rest on a further run, with no atom moved and the spins started along c. All the others leave it out.", "The hull is built from a list of measured and predicted phases of these elements, in the same method. Most of those were relaxed by a learned potential and then loosely by DFT, which in a few left the potential's cell as it was.", "The energies of the metals with a U, and of O₂, F₂ and Cl₂, each have a shift that is fitted to measured formation enthalpies.", "In our tests on fluorides of Cr and Co, the method favoured the metal's higher valence by about 0.2 eV per metal atom, which bears on the energy above the hull.", "A label such as F1 counts that element's sites, in the structure's order.", "The formation energy is relative to Mn's fitted energy, grey Sn and F₂'s fitted energy.", "Our list of phases has no other structure of this formula, so none was compared.", "In our tests on five chlorides and bromides, the gap in r²SCAN with a U was up to 1.5 eV too narrow. We have tested no fluoride, whose gap may be several eV too narrow.", "r²SCAN+U can choose the wrong magnetic order, or give one to a crystal that really has none."], "caution": "Some of these results are doubtful; see the notes after them.", "structure": {"cell": {"a": 10.509, "b": 11.759, "c": 5.676, "beta": 112.1}, "sites": [["Mn", "4e", 0, 0.0775, 0.25], ["Sn", "8f", 0.1916, 0.3747, 0.2275], ["F", "8f", 0.1363, 0.0017, 0.1015], ["F", "8f", 0.1315, 0.2038, 0.4492], ["F", "8f", 0.1266, 0.4468, 0.488]], "relaxed_in": "r²SCAN+U (U = 1.7 eV on Mn)", "before_relaxation": {"source": "a calculated one from the Alexandria database", "space_group": "C2/c", "cell": {"a": 11.455, "b": 11.121, "c": 5.757, "beta": 105.88}, "sites": [["Mn", "4e", 0, 0.0838, 0.25], ["Sn", "8f", 0.2233, 0.375, 0.2566], ["F", "8f", 0.1209, 0.013, 0.0622], ["F", "8f", 0.1262, 0.213, 0.4215], ["F", "8f", 0.1518, 0.4563, 0.5148]]}}, "values": {"formation_energy_eV_per_atom": -2.551, "energy_above_hull_meV_per_atom": 47, "band_gap_eV": 3.36, "gap_is_direct": false, "least_direct_gap_eV": 3.46, "density_g_per_cm3": 4.15, "volume_Å3_per_atom": 18.05, "magnetic_order": "ferromagnetic", "kind_of_order_is_decided_in_this_method": false, "net_moment_μB_per_formula_unit": 5.0, "formation_energy_with_spin_orbit_eV_per_atom": -2.544, "band_gap_with_spin_orbit_eV": 3.35, "dimensions_of_bonding": 1, "is_polar": false, "nearest_neighbours_Å": {"Sn–F": 2.03, "Mn–F": 2.05}, "neighbours": {"Mn": "6 F (2 at 2.05, 2 at 2.11 and 2 at 2.18 Å) [distorted MnF₆ trigonal prism]", "Sn": "5 F at 2.03 to 2.57 Å", "F1": "2 Mn at 2.11 and 2.18 Å and 1 Sn at 2.26 Å", "F2": "1 Mn at 2.05 Å and 2 Sn at 2.26 and 2.57 Å", "F3": "2 Sn at 2.03 and 2.45 Å (131° apart)"}, "shortest_distances_of_other_pairs_Å": {"Mn–Mn": 3.37, "Mn–Sn": 3.52}, "lowest_mixture_of_other_formulas": [{"formula": "SnF2", "space_group": "Pbcn", "share_of_atoms": 0.667, "formation_energy_eV_per_atom": -2.42, "structure_is_from": "our own calculations"}, {"formula": "MnF2", "space_group": "P4_2/mnm", "share_of_atoms": 0.333, "formation_energy_eV_per_atom": -2.953, "structure_is_from": "the Materials Project"}], "energy_above_that_mixture_meV_per_atom": 47}, "notes_on_the_results": {"notes": ["DFT reaches this structure both by itself and after a learned potential has taken the relaxation's first steps. No distortion of lower symmetry was looked for, except any that an order of spins or orbitals brings, so the crystal may be unstable against one.", "Another state ties with parallel spins, which are shown by convention.", "The lowest orders that were compared lie within 1 meV per magnetic atom of each other, so in this method the crystal would order only below about 10 K, if at all, unless other pairs of spins couple more strongly.", "Through its 6 F, Mn shares edges with 2 Mn and 2 Sn, and corners with 4 Sn. Through its 5 F, Sn shares edges with 1 Mn and 1 Sn, and corners with 2 Mn and 2 Sn (Sn–F–Sn 131°).", "The strongest bonds, judged by their lengths, form chains, and the shortest contact between those is Sn–F at 2.57 Å.", "The SnF₂ in the mixture lies 4 meV per atom below a measured form, which is in space group C2/c (COD 1523455).", "The magnetic order is undecided, since the lowest states are too close to rank with confidence.", "The gap depends on the order: in r²SCAN+U and on the same k-points, another state, with opposed spins and no net moment, has a gap that is 0.13 eV wider.", "Occupations of the d shells' natural orbitals, out of 1 for each spin, with U = 1.7 eV on Mn: Mn, majority 1.00 × 3, 0.99 × 2 and minority 0.07, 0.06, 0.04, 0.03, 0.02.", "The band gap is indirect, from Γ to the zone-boundary point k = (0, 1, 0). Both edges of the gap belong to the majority spin. The least direct gap within one spin lies at the zone-boundary point k = (0, 1, 0). Here k is in the reciprocal axes of the conventional cell."]}, "run_times": {"relaxation_and_ground_state": ["The learned potential PET-OMat, first guess at the structure, which DFT may not use (18 atoms): 10 s on 4 vCPUs (Intel Xeon).", "r²SCAN+U single point, 6 runs (18 atoms, spin-polarised): from 19 s (32 k-points, light settings) to 26 s (36 k-points, light settings) on 4 vCPUs (AMD EPYC), summing to 2.2 min.", "r²SCAN+U single point, 15 runs (spin-polarised, light settings): from 9 s (18 atoms, 75 k-points) to 23 s (36 atoms, 48 k-points) on 16 vCPUs, summing to 3.7 min.", "r²SCAN+U relaxation, 7 runs (spin-polarised): from 10 s (18 atoms, 24 k-points, 2 steps) to 33 s (36 atoms, 60 k-points, 2 steps) on 16 vCPUs (AMD EPYC), summing to 2.6 min.", "r²SCAN+U single point with band energies, 3 runs (18 atoms, spin-polarised): from 13 s (24 k-points, bands at 13 k-points) to 25 s (120 k-points, bands at 78 k-points) on 16 vCPUs (AMD EPYC), summing to 57 s.", "r²SCAN+U+SOC single point with band energies (18 atoms, 24 k-points, bands at 13 k-points): 81 s on 16 vCPUs (AMD EPYC).", "Together these used 2.5 vCPU-hours."]}}